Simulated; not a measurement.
{"series": "β-Hydride elimination from NHMe in Ti(NHMe)Z3, in the gas", "what_changes": "the ligand Z, which stays", "about": "These values are gathered from the members' own records, and the series may have further members that aren't given here. A pair of members is compared in the methods that have both. The methods disagree on it if two put it in opposite orders, each by more than any stated margin, and it's otherwise too close to tell if one is within that margin. Signs are counted likewise. A percentage is null where the mean size is within the margin. Agreement between methods doesn't show that they're right.", "quantities": [{"quantity": "the reaction's enthalpy at 298 K, in kJ/mol", "methods_and_checks": ["Single points, in Gaussian bases, on PBE0-D3(BJ) structures, with shared vibrational and spin–orbit terms. CCSD(T) is in a triple-zeta basis, with MP2's correction to quadruple zeta. A member may never have been made. The check that follows covers only the members that are marked as within it. On 16 measured enthalpies of reductive elimination (of H2, CH4, SiH4 or a halogen, mostly from groups 13 and 14), ωB97M-V is off by a mean of 11 kJ/mol (3.7%), and passes the marks that were set beforehand."], "members": [{"member": "TiCl3(NHMe) (Z = Cl)", "ωB97M-V": 228.6, "PBE0-D3(BJ)": 251.0, "r²SCAN-D4": 252.5, "ωB97M(2)": 242.5, "CCSD(T)": 237.6}, {"member": "Ti(NHMe)4 (Z = NHMe, methylamido)", "ωB97M-V": 195.9, "PBE0-D3(BJ)": 213.5, "r²SCAN-D4": 211.3, "ωB97M(2)": 202.3, "CCSD(T)": 201.4}, {"member": "Ti(NHMe)(NMe2)3 (Z = NMe2, dimethylamido)", "ωB97M-V": 191.5, "PBE0-D3(BJ)": 209.6, "r²SCAN-D4": 207.1, "ωB97M(2)": 196.5, "CCSD(T)": 195.4}, {"member": "Ti(NHMe)(OMe)3 (Z = OMe, methoxo)", "ωB97M-V": 186.1, "PBE0-D3(BJ)": 205.7, "r²SCAN-D4": 206.4, "ωB97M(2)": 192.3, "CCSD(T)": 190.6}], "agreement": {"margin": 4.0, "all methods": {"on_each_member's_sign": {"agree": 4, "disagree": 0}, "on_each_pair's_order": {"agree": 4, "disagree": 0, "too_close_to_tell": 2}}, "PBE0-D3(BJ) against ωB97M-V": {"on_each_member's_sign": {"agree": 4, "disagree": 0}, "on_each_pair's_order": {"agree": 4, "disagree": 0, "too_close_to_tell": 2}, "mean_difference": 19.4, "mean_absolute_difference_as_percent_of_the_mean_size": 9.7, "mean_absolute_difference_in_changes_between_members_as_percent_of_their_mean_size": 12.1}, "r²SCAN-D4 against ωB97M-V": {"on_each_member's_sign": {"agree": 4, "disagree": 0}, "on_each_pair's_order": {"agree": 5, "disagree": 0, "too_close_to_tell": 1}, "mean_difference": 18.8, "mean_absolute_difference_as_percent_of_the_mean_size": 9.4, "mean_absolute_difference_in_changes_between_members_as_percent_of_their_mean_size": 22.9}, "ωB97M(2) against ωB97M-V": {"on_each_member's_sign": {"agree": 4, "disagree": 0}, "on_each_pair's_order": {"agree": 6, "disagree": 0}, "mean_difference": 7.88, "mean_absolute_difference_as_percent_of_the_mean_size": 3.9, "mean_absolute_difference_in_changes_between_members_as_percent_of_their_mean_size": 20.4}, "CCSD(T) against ωB97M-V": {"on_each_member's_sign": {"agree": 4, "disagree": 0}, "on_each_pair's_order": {"agree": 6, "disagree": 0}, "mean_difference": 5.73, "mean_absolute_difference_as_percent_of_the_mean_size": 2.9, "mean_absolute_difference_in_changes_between_members_as_percent_of_their_mean_size": 12.4}}}, {"quantity": "the saddle point's enthalpy over the separate reactants at 298 K, in kJ/mol", "methods_and_checks": ["Single points, in Gaussian bases, on PBE0-D3(BJ) structures, with shared vibrational and spin–orbit terms. CCSD(T) is in a triple-zeta basis, with MP2's correction to quadruple zeta. A member may never have been made. The check that follows covers only the members that are marked as within it. A check on 9 measured activation energies (of β-hydride elimination from alkyls of B, Al and Ga, and of the decay of SiH4, Si2H6 and GeH4) missed its marks, as only 5 gave a saddle in PBE0. With ωB97M-V added for such saddles, 9 of the same cases give one, and ωB97M-V is off by a mean of 10 kJ/mol (6.3%), and most on Si2H6, whose saddle lies under its products. Its changes between like molecules are 83% off, and too few are clear for a verdict."], "members": [{"member": "TiCl3(NHMe) (Z = Cl)", "note": "In enthalpy the saddle lies below the separate products, so parting those takes more than this barrier.", "ωB97M-V": 203.3, "PBE0-D3(BJ)": 215.3, "r²SCAN-D4": 214.3, "ωB97M(2)": 211.9, "CCSD(T)": 207.4}, {"member": "Ti(NHMe)4 (Z = NHMe, methylamido)", "note": "PBE0-D3(BJ) gave no saddle here that could be followed down to both sides, so for this barrier the structures and vibrations of the saddle and the reactants are ωB97M-V's. In enthalpy the saddle lies below the separate products, so parting those takes more than this barrier.", "ωB97M-V": 182.6, "PBE0-D3(BJ)": 189.0, "r²SCAN-D4": 179.7, "ωB97M(2)": 182.2, "CCSD(T)": 180.4}, {"member": "Ti(NHMe)(NMe2)3 (Z = NMe2, dimethylamido)", "ωB97M-V": 200.5, "PBE0-D3(BJ)": 215.6, "r²SCAN-D4": 210.1, "ωB97M(2)": 202.9, "CCSD(T)": 199.4}, {"member": "Ti(NHMe)(OMe)3 (Z = OMe, methoxo)", "note": "In enthalpy the saddle lies below the separate products, so parting those takes more than this barrier.", "ωB97M-V": 182.7, "PBE0-D3(BJ)": 195.2, "r²SCAN-D4": 186.8, "ωB97M(2)": 185.4, "CCSD(T)": 183.8}], "agreement": {"margin": 4.0, "all methods": {"on_each_member's_sign": {"agree": 4, "disagree": 0}, "on_each_pair's_order": {"agree": 4, "disagree": 0, "too_close_to_tell": 2}}, "PBE0-D3(BJ) against ωB97M-V": {"on_each_member's_sign": {"agree": 4, "disagree": 0}, "on_each_pair's_order": {"agree": 4, "disagree": 0, "too_close_to_tell": 2}, "mean_difference": 11.5, "mean_absolute_difference_as_percent_of_the_mean_size": 6.0, "mean_absolute_difference_in_changes_between_members_as_percent_of_their_mean_size": 33.3}, "r²SCAN-D4 against ωB97M-V": {"on_each_member's_sign": {"agree": 4, "disagree": 0}, "on_each_pair's_order": {"agree": 4, "disagree": 0, "too_close_to_tell": 2}, "mean_difference": 5.45, "mean_absolute_difference_as_percent_of_the_mean_size": 3.6, "mean_absolute_difference_in_changes_between_members_as_percent_of_their_mean_size": 59.1}, "ωB97M(2) against ωB97M-V": {"on_each_member's_sign": {"agree": 4, "disagree": 0}, "on_each_pair's_order": {"agree": 4, "disagree": 0, "too_close_to_tell": 2}, "mean_difference": 3.33, "mean_absolute_difference_as_percent_of_the_mean_size": 1.8, "mean_absolute_difference_in_changes_between_members_as_percent_of_their_mean_size": 34.2}, "CCSD(T) against ωB97M-V": {"on_each_member's_sign": {"agree": 4, "disagree": 0}, "on_each_pair's_order": {"agree": 4, "disagree": 0, "too_close_to_tell": 2}, "mean_difference": 0.475, "mean_absolute_difference_as_percent_of_the_mean_size": 1.1, "mean_absolute_difference_in_changes_between_members_as_percent_of_their_mean_size": 26.4}}}]}